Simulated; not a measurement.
{"formula": "Mn7F18", "space_group": "P-1", "property": "magnetic ordering temperature, exchange couplings and magnons", "method": {"name": "r²SCAN+U (U = 1.7 eV on Mn) fit to collinear orders' energies, with a classical Monte Carlo", "program": "The DFT code and UppASD 6.0.2", "known_error": "On oxides and fluorides with a U it was mostly too low, and came within a quarter of the measured ordering temperature for 7 of 9 in our first test but only 1 of 11 in a second, where it gave 0.1 to 2 times the measured one, and it was far too high for a ferromagnetic iodide."}, "notes": ["These values belong to the calculated collinear order, which may well not be the real one, and another order would have others.", "The couplings are from the energies of collinear orders, with the relaxed crystal held. 120 runs were made, in cells of up to 50 atoms. The k-meshes have 24 to 48 points.", "The model leaves out anisotropy, which can hold a collinear order against a small gain.", "The Curie–Weiss temperature is much rougher than an ordering temperature, and can have the wrong sign where couplings compete.", "A coupling's neighbours are the number of such pairs that an atom of its first site has, on average.", "With a U the couplings and magnons may still be too strong. Classical spins order too low, which can hide that in the temperature.", "An element's sites are numbered as they come in the structure.", "The remaining notes are on the crystal's structure and ground state.", "In our tests on five chlorides and bromides, the gap in r²SCAN with a U was up to 1.5 eV too narrow. We have tested no fluoride, whose gap may be several eV too narrow.", "r²SCAN+U can choose the wrong magnetic order, or give one to a crystal that really has none."], "caution": "Some of these results are doubtful; see the notes after them.", "values": {"curie_temperature_K": null, "mean_field_temperature_K": null, "curie_weiss_temperature_K": 245, "model_keeps_the_order": false, "magnon_bandwidth_meV": null, "mean_spins_with_what_they_induce_μB": {"Mn1": 4.0, "Mn2": 4.0, "Mn3": 5.0, "Mn4": 4.5}, "chief_couplings": [{"pair": "Mn2–Mn4", "distance_Å": 3.21, "neighbours": 1, "J_meV": 1.4}, {"pair": "Mn2–Mn4", "distance_Å": 3.29, "neighbours": 1, "J_meV": 1.3}, {"pair": "Mn2–Mn4", "distance_Å": 5.58, "neighbours": 1, "J_meV": -1.2}, {"pair": "Mn2–Mn4", "distance_Å": 5.58, "neighbours": 1, "J_meV": -0.7}, {"pair": "Mn1–Mn3", "distance_Å": 3.24, "neighbours": 2, "J_meV": 1.4}, {"pair": "Mn4–Mn4", "distance_Å": 3.25, "neighbours": 1, "J_meV": 97.4}, {"pair": "Mn4–Mn4", "distance_Å": 5.44, "neighbours": 1, "J_meV": 1.7}, {"pair": "Mn4–Mn4", "distance_Å": 7.08, "neighbours": 1, "J_meV": -3.0}, {"pair": "Mn4–Mn4", "distance_Å": 7.08, "neighbours": 2, "J_meV": 1.4}, {"pair": "Mn4–Mn4", "distance_Å": 7.43, "neighbours": 2, "J_meV": 1.2}, {"pair": "Mn3–Mn4", "distance_Å": 3.63, "neighbours": 1, "J_meV": 23.7}, {"pair": "Mn3–Mn4", "distance_Å": 3.85, "neighbours": 1, "J_meV": 11.0}, {"pair": "Mn3–Mn4", "distance_Å": 3.85, "neighbours": 1, "J_meV": -1.1}, {"pair": "Mn3–Mn4", "distance_Å": 5.63, "neighbours": 1, "J_meV": -7.6}, {"pair": "Mn3–Mn4", "distance_Å": 5.73, "neighbours": 1, "J_meV": -4.0}, {"pair": "Mn1–Mn2", "distance_Å": 3.67, "neighbours": 2, "J_meV": 4.7}, {"pair": "Mn2–Mn3", "distance_Å": 3.68, "neighbours": 1, "J_meV": 13.3}, {"pair": "Mn2–Mn3", "distance_Å": 3.7, "neighbours": 1, "J_meV": 19.5}, {"pair": "Mn2–Mn3", "distance_Å": 3.77, "neighbours": 1, "J_meV": 3.1}, {"pair": "Mn2–Mn3", "distance_Å": 6.24, "neighbours": 1, "J_meV": 0.7}, {"pair": "Mn2–Mn3", "distance_Å": 7.22, "neighbours": 1, "J_meV": -0.6}, {"pair": "Mn1–Mn4", "distance_Å": 3.78, "neighbours": 2, "J_meV": -2.4}, {"pair": "Mn1–Mn4", "distance_Å": 6.43, "neighbours": 2, "J_meV": 0.49}, {"pair": "Mn1–Mn4", "distance_Å": 6.66, "neighbours": 2, "J_meV": 0.8}, {"pair": "Mn2–Mn2", "distance_Å": 4.77, "neighbours": 1, "J_meV": -2.0}, {"pair": "Mn2–Mn2", "distance_Å": 5.63, "neighbours": 1, "J_meV": 1.0}, {"pair": "Mn2–Mn2", "distance_Å": 5.98, "neighbours": 1, "J_meV": 1.5}, {"pair": "Mn2–Mn2", "distance_Å": 7.35, "neighbours": 1, "J_meV": -1.4}, {"pair": "Mn2–Mn2", "distance_Å": 7.43, "neighbours": 2, "J_meV": -1.5}, {"pair": "Mn3–Mn3", "distance_Å": 5.63, "neighbours": 1, "J_meV": -2.4}, {"pair": "Mn3–Mn3", "distance_Å": 5.9, "neighbours": 1, "J_meV": -1.9}, {"pair": "Mn3–Mn3", "distance_Å": 6.47, "neighbours": 1, "J_meV": -1.4}, {"pair": "Mn3–Mn3", "distance_Å": 7.08, "neighbours": 2, "J_meV": -1.2}, {"pair": "Mn1–Mn1", "distance_Å": 7.43, "neighbours": 2, "J_meV": -1.5}]}, "structure": {"cell": {"a": 7.083, "b": 7.427, "c": 7.994, "alpha": 93.86, "beta": 95.03, "gamma": 115.08}, "sites": [["Mn", "1a", 0, 0, 0], ["Mn", "2i", 0.1699, 0.3757, 0.7009], ["Mn", "2i", 0.2018, 0.8816, 0.6868], ["Mn", "2i", 0.3952, 0.2855, 0.3828], ["F", "2i", 0.0737, 0.2428, 0.9136], ["F", "2i", 0.0805, 0.7784, 0.4358], ["F", "2i", 0.1087, 0.1417, 0.2616], ["F", "2i", 0.0984, 0.5867, 0.7344], ["F", "2i", 0.2442, -0.0051, 0.9389], ["F", "2i", 0.2665, 0.1776, 0.6209], ["F", "2i", 0.3295, 0.5078, 0.4753], ["F", "2i", 0.4411, 0.5393, 0.7997], ["F", "2i", 0.4914, 0.9017, 0.6603]], "relaxed_in": "r²SCAN+U (U = 1.7 eV on Mn)", "starting_structure": "a calculated one from the Materials Project"}, "ground_state": {"method": "r²SCAN+U", "program": "dft", "energy_above_hull_meV_per_atom": 48, "magnetic_order": "ferromagnetic"}, "notes_on_the_results": {"notes": ["They are fitted to E = −Σ J e·e over pairs of unit vectors, so a positive J favours parallel spins. There are 62 couplings, out to 7.4 Å, which take in those of longer bonds. Of the couplings, 28 are too small to tell from none, and taken as none. The fit misses the energies by 0.57 meV per spin, where those energies span 64 meV per spin.", "All of one atom's couplings add up to: Mn1 +6.89, Mn2 +37.6, Mn3 +51.2, Mn4 +123 meV.", "Cooled in UppASD, the model ends in a spiral or canted state, 1.3 meV per spin below this order. That gain is 4.1% of the cooled state's energy. In that state the Mn1–Mn2 pairs at 3.67 Å that are parallel in this order have a mean cosine of +0.28, and the Mn1–Mn4 pairs at 3.78 Å that are parallel in this order have a mean cosine of −0.18.", "In a classical Monte Carlo (UppASD) the cooled state orders at 105 K, against 434 K in mean field. Since that state isn't the collinear order that was calculated, neither of its temperatures is given as a value.", "With the same couplings, quantum spins that all had one S would have mean-field and Curie–Weiss temperatures (S + 1)/S times as large as these classical ones. But the model's moments differ in size, and if the real spins do too, no such factor holds."]}, "run_times": {"this_property": ["r²SCAN+U single point, 120 runs (spin-polarised): from 13 s (25 atoms, 48 k-points) to 93 s (50 atoms, 32 k-points) on 16 vCPUs (AMD EPYC), summing to 84 min.", "UppASD, classical Heisenberg Monte Carlo temperature scan with the model's ground state (7 spins and 57 couplings per cell, supercells of some thousands of spins): 29 s on 16 vCPUs (AMD EPYC).", "Together these used 22 vCPU-hours."]}}